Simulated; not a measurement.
{"formula": "Cs2Ni(NO3)4", "space_group": "P-1", "property": "effective masses", "method": {"name": "r²SCAN+U without spin–orbit coupling or phonons, as the bare bands' conductivity masses, averaged over each edge's carriers at 300 K", "program": "The DFT code and BoltzTraP2 26.3.1"}, "notes": ["A carrier's mass is the harmonic mean over directions.", "The distance to the next band is the least at one k-point, among the states within 0.1 eV of the edge.", "A density-of-states mass is that of one band with both spins which would hold as many carriers.", "The moments are held in their order, which a real crystal may have lost at 300 K. Another order, even of nearly the same energy, can halve or double a heavy mass.", "Values are capped at 50 mₑ. A heavier mass is only rough, and the interpolation's noise can make it far too light.", "These masses can depend strongly on the U, and with the same U two codes differed by a quarter in one of our tests. Real carriers in such a crystal may hop as small polarons, which are left out.", "Coordinates of k are in the reciprocal axes of the conventional cell.", "The remaining notes are on the crystal's structure and ground state.", "In our tests on oxides of divalent Mn or Ni, the gap in r²SCAN with a U was mostly too narrow, by up to 1.8 eV.", "r²SCAN+U can choose the wrong magnetic order, or give one to a crystal that really has none."], "caution": "Some of these results are doubtful; see the notes after them.", "values": {"electron_mass_mₑ": "over 50", "electron_masses_by_direction_mₑ": {"at 19° from c": 30, "at 21° from the normal to the bc plane": "over 50", "at 9° from b": "over 50"}, "electron_density_of_states_mass_mₑ": 18, "effective_density_of_conduction_states_at_300_K_per_cm3": 2e+21, "conduction_bottom_at": "near k = (0.16, 0.32, −0.01)", "distance_to_the_next_conduction_band_of_its_spin_eV": 0.0, "distance_to_the_conduction_bottom_of_the_other_spin_eV": 0.01, "hole_mass_mₑ": "over 50", "hole_masses_by_direction_mₑ": {"at 11° from the normal to the bc plane": 31, "at 15° from b": "over 50", "at 9° from c": "over 50"}, "hole_density_of_states_mass_mₑ": 9.6, "effective_density_of_valence_states_at_300_K_per_cm3": 7.5e+20, "valence_top_at": "Γ", "distance_to_the_next_valence_band_of_its_spin_eV": 0.0, "distance_to_the_valence_top_of_the_other_spin_eV": 0.27}, "structure": {"cell": {"a": 6.262, "b": 7.762, "c": 13.317, "alpha": 88.46, "beta": 78.64, "gamma": 72.3}, "sites": [["Cs", "2i", 0.159, 0.2208, 0.0966], ["Cs", "2i", 0.3502, 0.2973, 0.4208], ["Ni", "2i", 0.4392, 0.7645, 0.2356], ["N", "2i", 0.0053, 0.8731, 0.3766], ["N", "2i", 0.242, 0.4661, 0.7052], ["N", "2i", 0.3068, 0.6525, 0.0935], ["N", "2i", 0.3157, 0.9609, 0.8102], ["O", "2i", 0.0708, 0.7129, 0.4007], ["O", "2i", 0.0946, 0.5854, 0.6749], ["O", "2i", 0.129, 0.9302, 0.3024], ["O", "2i", 0.1755, 0.0188, 0.5785], ["O", "2i", 0.1809, 0.0669, 0.878], ["O", "2i", 0.2295, 0.4242, 0.7982], ["O", "2i", 0.2452, 0.5998, 0.0221], ["O", "2i", 0.3088, 0.8061, 0.7962], ["O", "2i", 0.3052, 0.5753, 0.1784], ["O", "2i", 0.3803, 0.7904, 0.0871], ["O", "2i", 0.4256, 0.3752, 0.6442], ["O", "2i", 0.476, 0.0086, 0.7505]], "relaxed_in": "r²SCAN+U (U = 2.4 eV on Ni)", "starting_structure": "a calculated one from the Materials Project"}, "ground_state": {"method": "r²SCAN+U", "program": "dft", "energy_above_hull_meV_per_atom": 0, "magnetic_order": "ferromagnetic", "kind_of_order_is_decided_in_this_method": false}, "notes_on_the_results": {"notes": ["The conduction band comes within 0.02 eV of its bottom at Γ too.", "Electrons, whose edge lies at a point near k = (0.16, 0.32, −0.01): 29.5 mₑ at 19° from c, 78 at 21° from the normal to the bc plane and 140 at 9° from b, with a harmonic mean of 56. Their band comes within 0.02 eV of that edge at Γ, where the gap counts as direct. Their density-of-states mass, that of one band with both spins which would hold as many carriers as all their valleys do, is 18.4 mₑ. At the edge's own wavevector, the next band of its spin lies 0.05 eV higher. Among the states within 0.1 eV of the edge, that vertical distance falls to zero. The other spin's edge lies about 0.01 eV higher.", "Holes, whose edge lies at Γ: 30.6 mₑ at 11° from the normal to the bc plane, 65 at 15° from b and 250 at 9° from c, with a harmonic mean of 58. Their density-of-states mass, that of one band with both spins which would hold as many carriers as all their valleys do, is 9.60 mₑ. At the edge's own wavevector, the next band of its spin lies 0.05 eV lower. Among the states within 0.1 eV of the edge, that vertical distance falls to zero. The other spin's edge lies about 0.27 eV lower.", "A check of the slopes at some points suggests that the interpolation makes the holes about 11% too heavy.", "The remaining notes are on the crystal's structure and ground state.", "The magnetic order is undecided, since the lowest states are too close to rank with confidence."], "on_the_method": {"known_error": "We have no test on magnets or on bands as narrow as its electrons' and holes', whose masses depend strongly on the functional and the U, and whose real carriers often hop as small polarons."}}, "run_times": {"this_property": ["r²SCAN+U single point with band energies, 5 runs (38 atoms, 80 k-points, spin-polarised): from 51 s (bands at 1 k-point) to 3.2 min (bands at 320 k-points) on 16 vCPUs (AMD EPYC), summing to 10 min.", "BoltzTraP2, band interpolation and Boltzmann transport (38 atoms, 22 bands, 91 irreducible k-points): 6 s on 4 vCPUs (AMD EPYC).", "Together these used 2.8 vCPU-hours."]}}